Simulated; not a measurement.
{"material": "AgSbO₃/K₀.₅Na₀.₅NbO₃ on SrTiO₃(001)", "family": "junctions of perovskite oxides", "design": {"substrate": "SrTiO3", "face": "001", "first": "AgSbO3", "second": "K0.5Na0.5NbO3"}, "junction": "AgSbO₃/K₀.₅Na₀.₅NbO₃ on SrTiO₃(001)", "structure": "perovskite", "substrate": "SrTiO₃", "face": "(001)", "method": {"program": "dft", "version": "0.2.0 for most permittivities and relaxations of superlattices", "settings": "PAW at 520 eV. Each layer is relaxed in r²SCAN as a strained bulk crystal. Its band edges are those of a dielectric-dependent hybrid, which is PBE0 with its share of exact exchange set once to the inverse of the layer's electronic permittivity in r²SCAN. r²SCAN adds the shifts from a finer k-mesh and from spin–orbit coupling. The potentials at the atoms of an r²SCAN superlattice line up the two layers, whose middles are held while the interfaces relax, and the barriers are the mean of its two interfaces'."}, "check_against_measurements": {"summary": "The barrier for holes was compared with five measured junctions (Schafranek et al., 2011; Treske et al., 2015; Baniecki et al., 2017; Kim et al., 2019; Hoffmann et al., 2026), which are too few for a verdict. Two of the five are photoemission values that their authors think 0.3 and 0.4 eV too small, and two more junctions were left out since laboratories disagree. Its mean error was 0.58 eV in a value, more than the measured values' mean size of 0.34 eV, and 0.43 eV in a change between two junctions, which beats predicting no change (0.73 eV) only through one of the five. Two barriers calculated as 1.1 eV were measured as 0.16 and 0.30 eV, and one calculated as −0.54 eV as 0.15 eV. HSE06, which hadn't been chosen beforehand, did better on the same five, with 0.37 eV in a value and 0.16 eV in a change. The barrier for electrons did worse than predicting no change, with a mean error of 1.2 eV on six junctions, whose values were derived from valence offsets and gaps, or from tunnelling fits that their authors call underestimates (Kim et al., 2017 and 2019; Cho et al., 2021). Alloys and the gaps are unchecked.", "properties": {"barrier for holes": {"bar": "missed, with too few cases, an error in a change of 0.43 eV, against a bar of 0.35 and 0.73 for predicting no change, and an error in a value of 0.58 eV, against a bar of 0.17", "least_change_taken_as_resolved": "0.75 eV"}}, "failed": {"barrier for electrons": "an error in a change of 0.83 eV, against a bar of 0.13 and 0.27 for predicting no change"}}, "warnings": "An alloy is one small ordered cell, the interfaces are undoped, and the atoms don't vibrate. Whether a layer could be grown, or would relax its strain, separate or take another structure, is untested. Each bulk layer keeps a centre of inversion, so a ferroelectric is calculated unpolarised. The superlattice's free planes can polarise. In five junctions with a titanate, barring their moves in the plane changed the r²SCAN line-up by up to 0.05 eV. Relaxed in the DFT code's r²SCAN, eleven alloys' lattice constants lay from 0.1% below to 0.8% above the interpolated ones, so an alloy's strains can be out by that much. Two B cations in equal amounts are in rock-salt order, whose gap may be far from a random alloy's. The layers share an AO plane at one interface and a BO₂ plane at the other, and the barriers are the mean of the two. Those planes leave no charge even where the cations' valences differ, so any electron gas is left out.", "definitions": "The barrier for electrons is the second layer's conduction edge less the first's, and that for holes is the first's valence edge less the second's. Of the four methods, the last is the result, and the only one that the check against measurements speaks of. The substrate only sets the lattice in the plane. Strain is positive under tension, against a lattice that in an alloy is interpolated linearly between calculated ones.", "barriers_from_the_first_layer_into_the_second_eV": {"r²SCAN": {"electrons": 1.182, "holes": 0.729}, "HSE06": {"electrons": 1.455, "holes": 0.489}, "dielectric-dependent hybrid": {"electrons": 1.444, "holes": 0.636}, "that hybrid with spin–orbit coupling": {"electrons": 1.411, "holes": 0.7}}, "calculated_alignment": "straddling (type I)", "layers": [{"material": "AgSbO₃", "is_an_ordered_model_of_an_alloy": false, "strains_along_the_cell_vectors_in_the_plane_percent": [0.05, 0.05], "principal_strains_in_the_plane_percent": [0.05, 0.05], "strain_along_the_growth_percent": -0.03, "mean_bonds_A": {"Sb–O": 1.999}, "mean_B_O_B_angles_degrees": {"in the plane": 155.3, "across the plane": 155.1}, "electronic_permittivity_r2scan": 6.03, "share_of_exact_exchange": 0.166, "orbitals_of_the_edges_r2scan": {"valence": {"O 2s": 0.007, "O 2p": 0.339, "Sb 5p": 0.006, "Ag 4d": 0.645}, "conduction": {"O 2s": 0.174, "O 2p": 0.365, "Sb 5s": 0.211, "Ag 5s": 0.159, "Ag 4d": 0.089}}, "gap_eV": {"r²SCAN": 0.189, "HSE06": 1.047, "dielectric-dependent hybrid": 1.056, "that hybrid with spin–orbit coupling": 0.999}, "structure_before_relaxing_A": {"symbols": ["O", "O", "O", "O", "O", "O", "O", "O", "O", "O", "O", "O", "Sb", "Sb", "Sb", "Sb", "Ag", "Ag", "Ag", "Ag"], "cell": [[5.524, 0.0, 0.0], [0.0, 5.524, 0.0], [0.0, 0.0, 7.805455]], "positions": [[1.2429, 1.5191, -0.195133], [4.0049, 1.2429, 0.195133], [1.5191, 4.2811, -0.195133], [4.2811, 4.0049, 0.195133], [0.276204, 0.0, 1.951364], [2.485796, 2.762, 1.951364], [1.5191, 1.2429, 4.097861], [4.2811, 1.5191, 3.707595], [1.2429, 4.0049, 4.097861], [4.0049, 4.2811, 3.707595], [-0.276204, 0.0, 5.854092], [3.038204, 2.762, 5.854092], [0.0, 0.0, 0.0], [2.762, 2.762, 0.0], [0.0, 0.0, 3.902728], [2.762, 2.762, 3.902728], [2.762, 0.0, 1.951364], [0.0, 2.762, 1.951364], [2.762, 0.0, 5.854092], [0.0, 2.762, 5.854092]]}, "structure_after_relaxing_A": {"symbols": ["O", "O", "O", "O", "O", "O", "O", "O", "O", "O", "O", "O", "Sb", "Sb", "Sb", "Sb", "Ag", "Ag", "Ag", "Ag"], "cell": [[5.524, 0.0, 0.0], [0.0, 5.524, 0.0], [0.0, 0.032495, 7.805707]], "positions": [[1.16808, 1.625735, 7.500902], [3.93008, 1.16876, 0.304805], [1.59392, 4.387735, 7.500902], [4.35592, 3.93076, 0.304805], [0.431335, 0.008124, 1.951427], [2.330665, 2.770124, 1.951427], [1.59392, 1.185007, 4.207658], [4.35592, 1.609488, 3.598049], [1.16808, 3.947007, 4.207658], [3.93008, 4.371488, 3.598049], [5.092665, 0.024371, 5.85428], [3.193335, 2.786371, 5.85428], [0.0, 0.0, -0.0], [2.762, 2.762, 0.0], [0.0, 0.016247, 3.902853], [2.762, 2.778247, 3.902853], [2.759976, 0.008124, 1.951427], [0.002024, 2.770124, 1.951427], [2.764024, 0.024371, 5.85428], [-0.002024, 2.786371, 5.85428]]}}, {"material": "K₀.₅Na₀.₅NbO₃", "is_an_ordered_model_of_an_alloy": true, "strains_along_the_cell_vectors_in_the_plane_percent": [-0.86, -0.86], "principal_strains_in_the_plane_percent": [-0.86, -0.86], "strain_along_the_growth_percent": 1.18, "mean_bonds_A": {"Nb–O": 1.977}, "mean_B_O_B_angles_degrees": {"in the plane": 167.0, "across the plane": 170.6}, "electronic_permittivity_r2scan": 5.58, "share_of_exact_exchange": 0.179, "orbitals_of_the_edges_r2scan": {"valence": {"O 2p": 0.998}, "conduction": {"O 2p": 0.012, "Nb 4d": 0.988}}, "gap_eV": {"r²SCAN": 2.1, "HSE06": 2.992, "dielectric-dependent hybrid": 3.136, "that hybrid with spin–orbit coupling": 3.11}, "structure_before_relaxing_A": {"symbols": ["O", "O", "O", "O", "O", "O", "O", "O", "O", "O", "O", "O", "Nb", "Nb", "Nb", "Nb", "K", "Na", "K", "Na"], "cell": [[5.524, 0.0, 0.0], [0.0, 5.524, 0.0], [0.0, 0.0, 7.921012]], "positions": [[1.2429, 1.5191, -0.198025], [4.0049, 1.2429, 0.198025], [1.5191, 4.2811, -0.198025], [4.2811, 4.0049, 0.198025], [0.2762, 0.0, 1.980253], [2.4858, 2.762, 1.980253], [1.2429, 1.5191, 4.158531], [4.0049, 1.2429, 3.762481], [1.5191, 4.2811, 4.158531], [4.2811, 4.0049, 3.762481], [-0.2762, 0.0, 5.940759], [3.0382, 2.762, 5.940759], [0.0, 0.0, 0.0], [2.762, 2.762, 0.0], [0.0, 0.0, 3.960506], [2.762, 2.762, 3.960506], [2.762, 0.0, 1.980253], [0.0, 2.762, 1.980253], [2.762, 0.0, 5.940759], [0.0, 2.762, 5.940759]]}, "structure_after_relaxing_A": {"symbols": ["O", "O", "O", "O", "O", "O", "O", "O", "O", "O", "O", "O", "Nb", "Nb", "Nb", "Nb", "K", "Na", "K", "Na"], "cell": [[5.524, 0.0, 0.0], [0.0, 5.524, 0.0], [0.0, 0.0, 7.97265]], "positions": [[1.229805, 1.532204, 7.80668], [4.019545, 1.257554, 0.00034], [1.504455, 4.266446, 7.972309], [4.294195, 3.991796, 0.165969], [0.086531, 0.139496, 1.993162], [2.622087, 2.675899, 1.993162], [1.229805, 1.532204, 4.152294], [4.019545, 1.257554, 3.985984], [1.504455, 4.266446, 3.986665], [4.294195, 3.991796, 3.820356], [5.437469, -0.139496, 5.979487], [2.901913, 2.848101, 5.979487], [-0.0, 0.0, 0.0], [2.762, 2.762, 0.0], [-0.0, 0.0, 3.986325], [2.762, 2.762, 3.986325], [2.787848, -0.02588, 1.993162], [0.032232, 2.729643, 1.993162], [2.736152, 0.02588, 5.979487], [-0.032232, 2.794357, 5.979487]]}}], "superlattice": {"thicknesses_A": {"AgSbO₃": 21.5, "K₀.₅Na₀.₅NbO₃": 25.9}, "atoms_held": [1, 3, 6, 8, 11, 14, 17, 20, 23, 26, 29, 31, 34, 36, 39, 42, 45, 48, 51, 53, 56, 59, 63, 66, 70, 73, 76, 79, 82, 85, 89, 92, 95, 98, 102, 105, 108, 111, 115, 118], "structure_before_relaxing_A": {"symbols": ["O", "O", "O", "O", "O", "O", "O", "O", "O", "O", "O", "O", "O", "O", "O", "O", "O", "O", "O", "O", "O", "O", "O", "O", "O", "O", "O", "O", "O", "O", "O", "O", "O", "Sb", "Sb", "Sb", "Sb", "Sb", "Sb", "Sb", "Sb", "Sb", "Sb", "Sb", "Ag", "Ag", "Ag", "Ag", "Ag", "Ag", "Ag", "Ag", "Ag", "Ag", "Ag", "O", "O", "O", "O", "O", "O", "O", "O", "O", "O", "O", "O", "O", "O", "O", "O", "O", "O", "O", "O", "O", "O", "O", "O", "O", "O", "O", "O", "O", "O", "O", "O", "O", "O", "O", "O", "O", "O", "O", "Nb", "Nb", "Nb", "Nb", "Nb", "Nb", "Nb", "Nb", "Nb", "Nb", "Nb", "Nb", "Nb", "K", "K", "K", "Na", "Na", "Na", "K", "K", "K", "K", "Na", "Na", "Na"], "cell": [[5.524, 0.0, 0.0], [0.0, 5.524, 0.0], [0.0, 0.089361, 47.376807]], "positions": [[1.16808, 1.682601, 47.072002], [1.16808, 1.625735, 7.500902], [1.16808, 1.65823, 15.306609], [3.93008, 1.201255, 8.110512], [3.93008, 1.23375, 15.916219], [1.59392, 4.444601, 47.072002], [1.59392, 4.387735, 7.500902], [1.59392, 4.42023, 15.306609], [4.35592, 3.963255, 8.110512], [4.35592, 3.99575, 15.916219], [0.431335, 0.008124, 1.951427], [0.431335, 0.040619, 9.757134], [0.431335, 0.073114, 17.562841], [2.330665, 2.770124, 1.951427], [2.330665, 2.802619, 9.757134], [2.330665, 2.835114, 17.562841], [1.59392, 1.185007, 4.207658], [1.59392, 1.217502, 12.013365], [1.59392, 1.249997, 19.819072], [4.35592, 1.609488, 3.598049], [4.35592, 1.641983, 11.403756], [4.35592, 1.674478, 19.209463], [1.16808, 3.947007, 4.207658], [1.16808, 3.979502, 12.013365], [1.16808, 4.011997, 19.819072], [3.93008, 4.371488, 3.598049], [3.93008, 4.403983, 11.403756], [3.93008, 4.436478, 19.209463], [5.092665, 0.024371, 5.85428], [5.092665, 0.056866, 13.659987], [3.193335, 2.786371, 5.85428], [3.193335, 2.818866, 13.659987], [3.193335, 2.851361, 21.465694], [0.0, 0.0, 0.0], [0.0, 0.032495, 7.805707], [0.0, 0.06499, 15.611414], [2.762, 2.794495, 7.805707], [2.762, 2.82699, 15.611414], [0.0, 0.016247, 3.902853], [0.0, 0.048742, 11.70856], [0.0, 0.081237, 19.514267], [2.762, 2.778247, 3.902853], [2.762, 2.810742, 11.70856], [2.762, 2.843237, 19.514267], [2.759976, 0.008124, 1.951427], [2.759976, 0.040619, 9.757134], [2.759976, 0.073114, 17.562841], [0.002024, 2.770124, 1.951427], [0.002024, 2.802619, 9.757134], [0.002024, 2.835114, 17.562841], [2.764024, 0.024371, 5.85428], [2.764024, 0.056866, 13.659987], [5.521976, 2.786371, 5.85428], [5.521976, 2.818866, 13.659987], [5.521976, 2.851361, 21.465694], [1.229805, 1.621565, 23.292887], [1.229805, 1.621565, 31.265537], [1.229805, 1.621565, 39.238187], [4.019545, 1.346915, 23.459197], [4.019545, 1.346915, 31.431847], [4.019545, 1.346915, 39.404497], [4.019545, 1.257554, 0.00034], [1.504455, 4.355807, 23.458516], [1.504455, 4.355807, 31.431166], [1.504455, 4.355807, 39.403816], [4.294195, 4.081157, 23.624826], [4.294195, 4.081157, 31.597476], [4.294195, 4.081157, 39.570126], [4.294195, 3.991796, 0.165969], [0.086531, 0.228857, 25.452019], [0.086531, 0.228857, 33.424669], [0.086531, 0.228857, 41.397319], [2.622087, 2.76526, 25.452019], [2.622087, 2.76526, 33.424669], [2.622087, 2.76526, 41.397319], [1.229805, 1.621565, 27.611151], [1.229805, 1.621565, 35.583801], [1.229805, 1.621565, 43.556451], [4.019545, 1.346915, 27.444841], [4.019545, 1.346915, 35.417491], [4.019545, 1.346915, 43.390141], [1.504455, 4.355807, 27.445522], [1.504455, 4.355807, 35.418172], [1.504455, 4.355807, 43.390822], [4.294195, 4.081157, 27.279213], [4.294195, 4.081157, 35.251863], [4.294195, 4.081157, 43.224513], [5.437469, 5.473865, 21.465694], [5.437469, 5.473865, 29.438344], [5.437469, 5.473865, 37.410994], [5.437469, 5.473865, 45.383644], [2.901913, 2.937462, 29.438344], [2.901913, 2.937462, 37.410994], [2.901913, 2.937462, 45.383644], [0.0, 0.089361, 23.458857], [0.0, 0.089361, 31.431507], [0.0, 0.089361, 39.404157], [2.762, 2.851361, 23.458857], [2.762, 2.851361, 31.431507], [2.762, 2.851361, 39.404157], [2.762, 2.762, 0.0], [0.0, 0.089361, 27.445182], [0.0, 0.089361, 35.417832], [0.0, 0.089361, 43.390482], [2.762, 2.851361, 27.445182], [2.762, 2.851361, 35.417832], [2.762, 2.851361, 43.390482], [2.787848, 0.063481, 25.452019], [2.787848, 0.063481, 33.424669], [2.787848, 5.587481, 41.397319], [0.032232, 2.819004, 25.452019], [0.032232, 2.819004, 33.424669], [0.032232, 2.819004, 41.397319], [2.736152, 0.115241, 21.465694], [2.736152, 0.115241, 29.438344], [2.736152, 0.115241, 37.410994], [2.736152, 0.115241, 45.383644], [5.491768, 2.883718, 29.438344], [5.491768, 2.883718, 37.410994], [5.491768, 2.883718, 45.383644]]}, "structure_after_relaxing_A": {"symbols": ["O", "O", "O", "O", "O", "O", "O", "O", "O", "O", "O", "O", "O", "O", "O", "O", "O", "O", "O", "O", "O", "O", "O", "O", "O", "O", "O", "O", "O", "O", "O", "O", "O", "Sb", "Sb", "Sb", "Sb", "Sb", "Sb", "Sb", "Sb", "Sb", "Sb", "Sb", "Ag", "Ag", "Ag", "Ag", "Ag", "Ag", "Ag", "Ag", "Ag", "Ag", "Ag", "O", "O", "O", "O", "O", "O", "O", "O", "O", "O", "O", "O", "O", "O", "O", "O", "O", "O", "O", "O", "O", "O", "O", "O", "O", "O", "O", "O", "O", "O", "O", "O", "O", "O", "O", "O", "O", "O", "O", "Nb", "Nb", "Nb", "Nb", "Nb", "Nb", "Nb", "Nb", "Nb", "Nb", "Nb", "Nb", "Nb", "K", "K", "K", "Na", "Na", "Na", "K", "K", "K", "K", "Na", "Na", "Na"], "cell": [[5.524, 0.0, 0.0], [0.0, 5.524, 0.0], [0.0, 0.089361, 47.376807]], "positions": [[1.207998, 1.619461, 47.076866], [1.16808, 1.625735, 7.500902], [1.155281, 1.669572, 15.330608], [3.93008, 1.201255, 8.110512], [3.914824, 1.22175, 15.920273], [1.510891, 4.346888, 47.220765], [1.59392, 4.387735, 7.500902], [1.600674, 4.429452, 15.300545], [4.35592, 3.963255, 8.110512], [4.372662, 3.978102, 15.895144], [0.384025, 0.033298, 1.940753], [0.431335, 0.040619, 9.757134], [0.393437, 0.042781, 17.555747], [2.444284, 2.70691, 1.962065], [2.330665, 2.802619, 9.757134], [2.364066, 2.899881, 17.555175], [1.610916, 1.168848, 4.200626], [1.59392, 1.217502, 12.013365], [1.591687, 1.267002, 19.671716], [4.387748, 1.642642, 3.620201], [4.35592, 1.641983, 11.403756], [4.369143, 1.695671, 19.293811], [1.141616, 3.929185, 4.152826], [1.16808, 3.979502, 12.013365], [1.150797, 4.001739, 19.813573], [3.907325, 4.400122, 3.583179], [3.93008, 4.403983, 11.403756], [3.90707, 4.47473, 19.308365], [5.099229, 0.012166, 5.851887], [5.092665, 0.056866, 13.659987], [3.186883, 2.801906, 5.852865], [3.193335, 2.818866, 13.659987], [3.020063, 2.85706, 21.476632], [0.001866, -0.000849, -0.022501], [0.0, 0.032495, 7.805707], [-0.003542, 0.061916, 15.608255], [2.762, 2.794495, 7.805707], [2.763185, 2.83042, 15.608216], [-0.002295, 0.024998, 3.896407], [0.0, 0.048742, 11.70856], [0.014648, 0.085132, 19.508182], [2.762716, 2.781226, 3.905412], [2.762, 2.810742, 11.70856], [2.753828, 2.850486, 19.507704], [2.771086, 0.040817, 1.904013], [2.759976, 0.040619, 9.757134], [2.759025, 0.07473, 17.570403], [0.007044, 2.793723, 1.904469], [0.002024, 2.802619, 9.757134], [-0.000683, 2.829844, 17.576347], [2.76474, 0.019971, 5.853405], [2.764024, 0.056866, 13.659987], [5.528157, 2.786804, 5.848661], [5.521976, 2.818866, 13.659987], [5.50551, 2.807773, 21.522414], [1.241118, 1.638542, 23.351417], [1.229805, 1.621565, 31.265537], [1.209555, 1.658067, 39.228168], [4.044739, 1.389502, 23.595433], [4.019545, 1.346915, 31.431847], [4.031598, 1.373248, 39.418102], [3.986454, 1.204847, 0.114914], [1.510198, 4.376425, 23.447519], [1.504455, 4.355807, 31.431166], [1.530667, 4.396562, 39.39987], [4.254198, 4.144611, 23.656817], [4.294195, 4.081157, 31.597476], [4.294558, 4.102296, 39.5762], [4.306151, 3.972293, 0.151521], [0.122926, 0.211572, 25.461556], [0.086531, 0.228857, 33.424669], [0.108795, 0.223152, 41.405392], [2.609057, 2.797897, 25.465807], [2.622087, 2.76526, 33.424669], [2.600903, 2.767947, 41.392572], [1.246433, 1.624215, 27.62519], [1.229805, 1.621565, 35.583801], [1.244073, 1.589227, 43.564943], [4.053852, 1.362751, 27.431116], [4.019545, 1.346915, 35.417491], [4.002013, 1.30428, 43.348206], [1.55157, 4.387707, 27.481977], [1.504455, 4.355807, 35.418172], [1.494519, 4.309556, 43.431054], [4.330371, 4.062488, 27.27747], [4.294195, 4.081157, 35.251863], [4.315986, 4.041745, 43.19315], [5.373879, 5.644955, 21.488984], [5.433355, 5.480584, 29.440811], [5.437469, 5.473865, 37.410994], [5.374747, 5.469085, 45.375365], [2.926942, 2.935801, 29.442585], [2.901913, 2.937462, 37.410994], [2.979402, 2.890356, 45.381777], [0.003884, 0.005085, 23.480631], [0.0, 0.089361, 31.431507], [-0.003356, 0.020154, 39.408805], [2.753821, 2.766707, 23.481406], [2.762, 2.851361, 31.431507], [2.735176, 2.787782, 39.403951], [2.734236, 2.765296, -0.013818], [-0.062289, 0.036388, 27.444163], [0.0, 0.089361, 35.417832], [0.01509, 0.160452, 43.395769], [2.682094, 2.830116, 27.462433], [2.762, 2.851361, 35.417832], [2.80783, 2.910089, 43.386801], [2.77312, 0.042507, 25.475012], [2.787848, 0.063481, 33.424669], [2.790299, 5.578196, 41.398652], [-0.054007, 2.716294, 25.45649], [0.032232, 2.819004, 33.424669], [0.040983, 2.805276, 41.382738], [2.769778, 0.047357, 21.535602], [2.728455, 0.11746, 29.450274], [2.736152, 0.115241, 37.410994], [2.746888, 0.136193, 45.364722], [5.437571, 2.83857, 29.449346], [5.491768, 2.883718, 37.410994], [5.533678, 2.956235, 45.350142]]}}, "run_times": ["r²SCAN relaxation of a strained layer in the DFT code, 4 runs (20 atoms): 33 to 54 s each on 16 vCPUs (AMD EPYC, Intel Xeon).", "r²SCAN bands and permittivity of a strained layer in the DFT code, 2 runs (20 atoms): 142 to 180 s each on 16 vCPUs (AMD EPYC, Intel Xeon).", "r²SCAN, HSE06, dielectric-dependent hybrid and spin–orbit levels of a strained layer in the DFT code, 2 runs (20 atoms): 89 to 164 s each on 16 vCPUs (AMD EPYC, Intel Xeon).", "r²SCAN relaxation of the superlattice (120 atoms): 442 s on 16 vCPUs (Intel Xeon)."]}